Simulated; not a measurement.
{"formula": "V9O17", "space_group": "P-1", "property": "refractive index and optical absorption", "method": {"name": "r²SCAN+U by independent particles, moved to HSE06's gap, without excitons, local fields, phonons or spin–orbit coupling", "program": "dft", "known_error": "We have no test on magnets, and in our tests on 54 other crystals with direct gaps over 1.2 eV, it missed the refractive index measured below the gap by 3% on average."}, "notes": ["Those differ slightly, which adds to the error of any difference between the runs, and can by itself fail a check.", "HSE06 can hold up moments and open a false gap in a compound that is really a metal, as many with one d electron or a mixed valence are.", "The onsets share the error of HSE06's gap. In our tests on seven magnetic oxides of Ti or V, HSE06's gap was 0.9 to 2.2 eV wider than the measured one.", "The remaining notes are on the crystal's structure and ground state.", "In our tests on oxides, the gap in r²SCAN with a U missed measured ones by 0.5 eV on average, and was about as often too wide as too narrow.", "r²SCAN+U can choose the wrong magnetic order, or give one to a crystal that really has none."], "caution": "Some of these results are doubtful; see the notes after them.", "values": {"refractive_index_at_long_wavelengths": 3.18, "electronic_permittivity": 10.1, "refractive_index_at_589_nm": 2.55, "refractive_index_at_589_nm_by_polarisation": {"at 31° from c": 2.06, "nearly perpendicular to the ac plane": 2.73, "at 30° from a": 2.85}, "birefringence_at_long_wavelengths": 0.424, "birefringence_at_589_nm": 0.793, "abbe_number": null, "onset_of_direct_absorption_at_1_per_μm_eV": 1.07, "onset_above_band_gap_eV": 0.19, "onset_of_direct_absorption_at_10_per_μm_eV": 1.28, "direct_absorption_at_589_nm_per_μm": 26, "efficiency_of_an_ideal_solar_cell_0.5_μm_thick_by_direct_absorption_percent": 24.6}, "structure": {"cell": {"a": 5.438, "b": 6.946, "c": 14.538, "alpha": 95.64, "beta": 89.9, "gamma": 107.31}, "sites": [["V", "1a", 0, 0, 0], ["V", "1c", 0, 0.5, 0], ["V", "2i", 0.1487, 0.3924, 0.7755], ["V", "2i", 0.149, 0.8928, 0.7753], ["V", "2i", 0.2718, 0.9038, 0.3339], ["V", "2i", 0.2721, 0.4173, 0.3437], ["V", "2i", 0.302, 0.8059, 0.5467], ["V", "2i", 0.2913, 0.3028, 0.542], ["V", "2i", 0.4252, 0.7995, 0.1075], ["V", "2i", 0.4159, 0.3022, 0.1198], ["O", "2i", 0.0348, 0.816, 0.4579], ["O", "2i", 0.0607, 0.6374, 0.1263], ["O", "2i", 0.0434, 0.1066, 0.7262], ["O", "2i", 0.1057, 0.7582, 0.6384], ["O", "2i", 0.1227, 0.2927, 0.0357], ["O", "2i", 0.1348, 0.6185, 0.3071], ["O", "2i", 0.2077, 0.2719, 0.2198], ["O", "2i", 0.2201, 0.0294, 0.8981], ["O", "2i", 0.3017, 0.546, 0.4815], ["O", "2i", 0.2842, 0.6793, 0.8041], ["O", "2i", 0.2966, 0.0116, 0.0813], ["O", "2i", 0.3551, 0.1878, 0.4054], ["O", "2i", 0.3592, 0.6672, 0.9885], ["O", "2i", 0.3741, 0.4377, 0.6605], ["O", "2i", 0.4616, 0.1037, 0.5716], ["O", "2i", 0.456, 0.398, 0.846], ["O", "2i", 0.4788, 0.9468, 0.2444]], "relaxed_in": "r²SCAN+U (U = 1 eV on V)", "starting_structure": "a calculated one from the Materials Project"}, "ground_state": {"method": "r²SCAN+U", "program": "dft", "energy_above_hull_meV_per_atom": 0, "magnetic_order": "ferromagnetic", "kind_of_order_is_decided_in_this_method": false}, "notes_on_the_results": {"notes": ["Every transition is moved up by 0.75 eV, which makes the least direct gap 1.06 eV, as in HSE06. The band gap in HSE06 is 0.88 eV, and without phonons nothing is absorbed between the two.", "The transition across r²SCAN+U's least direct gap, at Γ, is forbidden or nearly so: its Kane energy 2|p|²/m is under 0.01 eV. The first transition at that point whose mean Kane energy is 1 eV or more lies 2.09 eV higher.", "The polarisations' onsets lie close together: their spread, from where one reaches 1 per μm to where all do, is 0.02 eV.", "Up to 8 eV, the mean ε₂, smoothed, has peaks of 11 at 1.6 eV and 6.9 at 5.2 eV.", "Light of 589 nm lies above the direct gap, so the index there is the real part of a complex one, which we haven't tested and which can change fast with the wavelength. The mean index doesn't rise from 656 nm to 486, where it is 2.73 and 2.18, so it has no Abbe number.", "Sunlight (AM1.5G) offers 52.1 mA/cm² above the band gap of 0.88 eV, of which a film 500 nm thick on a mirror, with no reflection at its front, absorbs 44.9 by direct transitions. With only the radiative loss of a perfect absorber with that gap, a film's efficiency would be 24.6%. That is as uncertain as the absorption near the edge.", "The shift exceeds the gap that it corrects, so the strength of the absorption near the edge is uncertain. Where that absorption is strong, the index is uncertain too, even at long wavelengths. In a magnet one shift for all transitions is crude, and those within an ion's own shell, which colour many such crystals, are missing.", "The remaining notes are on the crystal's structure and ground state.", "The magnetic order is undecided, since the lowest states are too close to rank with confidence."]}, "run_times": {"this_property": ["HSE06 single point with band energies (52 atoms, 18 k-points, bands at 2 k-points, spin-polarised): 3.3 min on 32 vCPUs (AMD EPYC).", "PBEsol+U single point, 2 runs (52 atoms, 6 k-points, spin-polarised): 20 to 44 s each on 4 vCPUs (AMD EPYC).", "PBEsol+U search for the lowest filling of the orbitals (52 atoms, 6 k-points, spin-polarised, light settings): 5.4 min on 16 vCPUs (AMD EPYC).", "HSE06 single point with band energies (52 atoms, 18 k-points, bands at 2 k-points, spin-polarised): 14 min on 32 vCPUs (AMD EPYC).", "r²SCAN+U single point with independent-particle optics, 2 runs (52 atoms, 192 k-points, spin-polarised): 15 min (1 k-point for the optics, 148 empty bands) and 85 min (216 empty bands) on 32 vCPUs (AMD EPYC).", "Together these used 64 vCPU-hours."]}}